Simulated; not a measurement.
{"formula": "Ba5ZnI4", "space_group": "I4/m", "property": "orbital make-up of the electronic states", "method": {"name": "r²SCAN+rVV10, with Löwdin's projections of the states", "program": "our DFT code", "known_error": "In our tests on 61 crystals, our DFT code and VASP agreed within 0.05 eV on a centre and 1 point on a share nine times in ten, but another choice of orbitals often changes a share by 10 to 60% of itself, and typically moves a centre by 0.1 eV, or by 0.3 for an early metal's d and 0.7 for a metal's p."}, "notes": ["Our DFT code projects the states on free atoms' orbitals, made orthogonal by Löwdin's method, and our own script averages over energy, so counts and shares are approximate.", "A shell's centre is the mean energy of the middle 80% of its filled states, over all its element's atoms, and its marks are the means around their 10% and 90% points. Its count includes its share of the bonds, so a formally empty shell has one too.", "In our tests against measurement (in arXiv:1505.05245 and arXiv:2007.11150), r²SCAN put the d states of Zn and Cd 1.6 to 3.2 eV too high.", "Energies are from the Fermi level, and states are counted down to −17 eV. A shell may have gaps between its marks, so its centre is a mean and needn't be a level. Weight in a distant band can pull a mark far out, and the centre too.", "Densities of states are of both spins, and are converged to about 5%, except beside narrow peaks and in dips. Those at the Fermi level are averaged over about 0.1 eV, so beside a steep edge they take in its tail.", "The rest of the states lies in shells that aren't named, such as most elements' outer s, or in no orbital, as between the atoms. Most metals' empty p shells aren't projected on, so their neighbours' counts and shares take in part of that weight.", "The empty d shell of Ba is projected on for the shares, and not for the counts.", "The d shell of Ba is wide enough to take in part of the neighbours' states, so its weight at the Fermi level can be too high.", "These states are calculated without spin–orbit coupling, which would split Ba 5p and I 5p.", "The remaining notes are on the crystal's structure and ground state.", "Without a U, r²SCAN+rVV10 can turn an insulating oxide or halide with moments into a metal.", "r²SCAN+rVV10 can give a metal moments that are too large, or that the real one lacks, and can choose the wrong order."], "caution": "The crystal's structure or ground state is in some doubt; see the notes after the results.", "structure": {"cell": {"a": 10.987, "c": 6.964}, "sites": [["Ba", "2a", 0, 0, 0], ["Ba", "8h", 0.2187, 0.3999, 0], ["Zn", "2b", 0, 0, 0.5], ["I", "8h", 0.0915, 0.691, 0]], "relaxed_in": "r²SCAN+rVV10", "starting_structure": "a calculated one from the Alexandria database"}, "values": {"filled_shells": {"Ba 5p": {"electrons_per_atom": 6.0, "centre_eV": -14.9, "lower_mark_eV": -15.5, "upper_mark_eV": -14.4}, "Zn 3d": {"electrons_per_atom": 10.0, "centre_eV": -7.04, "lower_mark_eV": -7.1, "upper_mark_eV": -7.0}, "I 5p": {"electrons_per_atom": 5.7, "centre_eV": -5.46, "lower_mark_eV": -6.0, "upper_mark_eV": -5.1}}, "states_at_the_fermi_level_per_eV_per_atom": 0.61, "mean_states_per_eV_per_atom_in_ranges_from_the_fermi_level": {"−1.5 to 0 eV": 0.4, "−0.3 to 0 eV": 0.59, "0 to 0.3 eV": 0.69, "0 to 1.5 eV": 0.79}, "shares_at_the_fermi_level_percent": {"Ba 5d": 79, "I 5p": 3, "the rest": 18}, "states_at_the_fermi_level_per_eV_per_atom_of_its_element": {"Ba 5d": 0.96, "Zn 3d": 0.008, "I 5p": 0.045}}, "ground_state": {"method": "r²SCAN+rVV10", "program": "our DFT code", "energy_above_hull_meV_per_atom": 0, "magnetic_order": "antiferromagnetic"}, "notes_on_the_results": {"notes": ["Within 1.5 eV of the Fermi level the density of states, per eV and atom and averaged over about 0.1 eV, is highest (1.03) at the upper end of that range. Unaveraged, it is under 0.002, as in a gap or a very light band, from about −3.33 to −0.83 eV.", "The remaining notes are on the crystal's structure and ground state.", "In its magnetic order, a distortion shifts atoms by up to 0.02 Å, which is averaged out in the structure that is given."]}, "run_times": {"this_property": ["Our DFT code, r²SCAN+rVV10 single point with density of states, 2 runs (20 atoms, 75 k-points, 384-point k-mesh for the density of states, spin-polarised): 11 to 13 min each on 16 vCPUs (Intel Xeon).", "Of these, the runs added for the analysis of the shells (methods run: r²SCAN+rVV10) used 3.5 vCPU-hours.", "Of these, the runs added for the analysis of the Fermi level (methods run: r²SCAN+rVV10) used 2.9 vCPU-hours.", "A calculation may also rest on runs that weren't added for it."]}}